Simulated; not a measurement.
{"formula": "AlH3", "space_group": "R-3c", "property": "relaxed structure and ground state", "method": {"name": "r²SCAN+D4", "program": "dft", "in_general": "The crystal is relaxed with density functional theory in a plane-wave PAW code, using r²SCAN+D4, with spin. That is r²SCAN, a meta-GGA functional, with the D4 correction for dispersion forces. DFT starts from a learned potential's guess (PET-MAD or PET-OMat) where that lies near the starting structure, and from the starting structure too where the guess goes far. A few collinear magnetic orders are tried wherever a moment survives, and the relaxation keeps the starting symmetry unless such an order lowers it. All this is at 0 K, for perfectly ordered crystals, without zero-point energy, spin–orbit coupling or a Hubbard U. D4 adds an attraction between pairs of atoms, whose strength goes by their elements, their numbers of neighbours and their estimated charges, and a term for triples. For many elements the pairs' strength can change abruptly with the number of neighbours, which put steps of up to 40 meV per atom in the energies of their measured crystals as we scaled the cells. Such steps turned up with Be, Na, Mg, K, Ca, Cr, Mn, Fe, Co, Ni, Rb, Sr, Tc, Ru, Pd, In, Sn, Cs, Ba, Eu, Re, Os, Tl and Pb, though seldom with some of them. Smaller ones, of up to about 7 meV per atom, also turned up with some of the other elements, most often Mo and W."}, "structure": {"cell": {"a": 4.396, "c": 11.736}, "sites": [["Al", "6b", 0, 0, 0], ["H", "18e", 0.3673, 0, 0.25]], "relaxed_in": "r²SCAN+D4", "starting_structure": "a calculated one from the Materials Project", "before_relaxation": {"space_group": "R-3c", "cell": {"a": 4.407, "c": 11.711}, "sites": [["Al", "6b", 0, 0, 0], ["H", "18e", 0.3674, 0, 0.25]]}}, "values": {"volume_Å3_per_atom": 8.18, "density_g_per_cm3": 1.52, "formation_energy_eV_per_atom": -0.079, "band_gap_eV": 3.15, "least_direct_gap_eV": 3.25, "magnetic_order": "none"}, "notes_on_the_results": {"notes": ["Relaxed AlH₃: space group R-3c, 8 atoms in the primitive cell, 8.18 Å³ per atom, 1.52 g/cm³", "Neighbours: Al has 6 H at 1.71 Å [AlH₆ octahedron]. H has 2 Al at 1.71 Å (140° apart). The shortest Al–Al distance is 3.20 Å.", "Formation energy: −0.079 eV per atom, from fcc Al (space group Fm-3m) and H₂ molecules.", "Magnetism: no moments survive from a start with parallel spins.", "Band gap (r²SCAN+D4): 3.15 eV, indirect, from a point near k = (0.14, 0.26, 0.88) to Γ. The least direct gap is 3.25 eV, at Γ. Here k is in the reciprocal axes of the conventional cell."]}, "run_times": {"this_calculation": ["r²SCAN+D4 single point, 2 runs (8 atoms): 3 s (5×5×5 k-mesh, spin-polarised) and 5 s (9×9×9 k-mesh) on 4 vCPUs (AMD EPYC).", "r²SCAN+D4 relaxation (8 atoms, 5×5×5 k-mesh, 7 steps): 5 s on 4 vCPUs (AMD EPYC).", "r²SCAN+D4 single point with band energies, 3 runs (8 atoms, 162 k-points): from 3 s (bands at 26 k-points) to 4 s (bands at 95 k-points) on 4 vCPUs (AMD EPYC), summing to 10 s.", "Together these used 92 vCPU-seconds."]}}